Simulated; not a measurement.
{"formula": "Sr2MnTiO6", "space_group": "P4/mmm", "property": "orbital make-up of the electronic states", "method": {"name": "r²SCAN+U (U = 1.7 eV on Mn and 1.4 eV on Ti), with Löwdin's projections of the states", "program": "our DFT code", "known_error": "In our tests on eleven compounds of Cr to Ni, VASP's U, which acts on other orbitals than our DFT code's, gave the d states 1 to 9 points more of the valence edge, in one made the lowest empty state another band's, and moved the d states' centre up by up to 0.4 eV and the anion's p down by up to 0.6 in the five where those were compared, while another choice of orbitals often changes a share by 10 to 60% of itself."}, "notes": ["Our DFT code projects the states on free atoms' orbitals, made orthogonal by Löwdin's method, and our own script averages over energy, so counts and shares are approximate.", "A shell's centre is the mean energy of the middle 80% of its filled states, over all its element's atoms, and its marks are the means around their 10% and 90% points. Its count includes its share of the bonds, so a formally empty shell has one too.", "What a shell has below the lowest energy that is counted, as in the 2s bands of N, O and F, is left out, so its count can be short.", "Energies are from the valence-band top, and states are counted down to −12 eV. A shell may have gaps between its marks, so its centre is a mean and needn't be a level. Weight in a distant band can pull a mark far out, and the centre too.", "The U lowers the filled states of the shell that it acts on and raises the empty ones, so these figures depend on its size.", "The shares of the highest filled and the lowest empty state are means over any states that are degenerate with them. Those within 0.3 eV can differ, since a flatter band nearby can outweigh that state.", "The rest of the states lies in shells that aren't named, such as most elements' outer s, or in no orbital, as between the atoms. Most metals' empty p shells aren't projected on, so their neighbours' counts and shares take in part of that weight.", "The empty d shell of Sr is projected on for the shares, and not for the counts.", "The d shell of Sr is wide enough to take in part of the neighbours' states, so its weight in the filled states can be too high.", "The remaining notes are on the crystal's structure and ground state.", "In our tests on oxides, the gap in r²SCAN with a U missed measured ones by 0.5 eV on average, and was about as often too wide as too narrow.", "r²SCAN+U can choose the wrong magnetic order, or give one to a crystal that really has none."], "values": {"filled_shells": {"Mn 3d": {"electrons_per_atom": 4.8, "centre_eV": -4.35, "lower_mark_eV": -5.5, "upper_mark_eV": -1.3}, "Ti 3d": {"electrons_per_atom": 1.9, "centre_eV": -3.48, "lower_mark_eV": -4.7, "upper_mark_eV": -1.7}, "O 2p": {"electrons_per_atom": 5.1, "centre_eV": -2.4, "lower_mark_eV": -4.8, "upper_mark_eV": -0.6}}, "shares_within_0.3_eV_of_the_valence_band_top_percent": {"O 2p": 98, "Sr 4d": 1, "the rest": 1}, "shares_within_0.3_eV_of_the_conduction_band_bottom_percent": {"Mn 3d": 79, "O 2p": 13, "the rest": 8}, "shares_of_the_highest_filled_state_percent": {"O 2p": 99, "Sr 4d": 1, "the rest": 1}, "shares_of_the_lowest_empty_state_percent": {"Mn 3d": 85, "O 2p": 6, "Sr 4d": 1, "the rest": 8}}, "structure": {"cell": {"a": 3.859, "c": 7.701}, "sites": [["Sr", "2g", 0, 0, 0.2441], ["Mn", "1c", 0.5, 0.5, 0], ["Ti", "1d", 0.5, 0.5, 0.5], ["O", "2e", 0, 0.5, 0.5], ["O", "2f", 0, 0.5, 0], ["O", "2h", 0.5, 0.5, 0.2444]], "relaxed_in": "r²SCAN+U (U = 1.7 eV on Mn and 1.4 eV on Ti)", "starting_structure": "a calculated one from the Materials Project"}, "ground_state": {"method": "r²SCAN+U", "program": "our DFT code", "energy_above_hull_meV_per_atom": 21, "magnetic_order": "antiferromagnetic"}, "notes_on_the_results": {"notes": ["The remaining notes are on the crystal's structure and ground state.", "The crystal lies 21 meV per atom above another structure of this formula, one from the Materials Project in space group Fm-3m."]}, "run_times": {"this_property": ["Our DFT code, r²SCAN+U single point with density of states, 2 runs (20 atoms, 6×6×6 k-mesh, 11×11×11 k-mesh for the density of states, spin-polarised): 36 to 39 s each on 16 vCPUs (AMD EPYC).", "Of these, the runs added for the analysis of the shells (methods run: r²SCAN+U) used 10 vCPU-minutes.", "Of these, the runs added for the analysis of the band edges (methods run: r²SCAN+U) used 9.6 vCPU-minutes.", "A calculation may also rest on runs that weren't added for it."]}}